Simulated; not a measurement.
{"material": "amorphous Nb₂O₅ on monolayer WSe₂", "family": "amorphous insulators on monolayer channels", "design": {"channel": "WSe2", "host": "Nb", "guest": null, "share": 0.5, "nitrogen": 0}, "what": "one periodic stack of amorphous Nb₂O₅ and monolayer WSe₂, with two interfaces", "formula": "Nb34W12H8O89Se24", "method": "A stack is periodic, with one perfect trigonal prismatic sheet of 12 formula units between the two faces of a film of the insulator. The film was melted and quenched alone by the learned potential PET-MAD, with every mass set to 25 u, and four hydrogens on each face, which extra anions balance (two H₂O in an oxide). Restraints kept it within 21 Å, the anions apart, and each hydrogen on an anion near its face. That potential, with D3's dispersion, laid the sheet on the film and set the stack's height. Then r²SCAN+rVV10 relaxed its atoms for up to about eight steps at Γ, and r²SCAN at one other k-point lined up the sheet and the film's middle by the potentials at their atoms. The insulator's edges are medians over 6 cells of the glass alone, which PET-MAD quenched and r²SCAN relaxed. They are from PBE0 with 1/ε∞ of exact exchange, in one snapshot of PET-MAD's zero-point and 300 K vibrations. The sheet is cut from the 2H crystal, as r²SCAN+rVV10 relaxes that. Its edges are the free sheet's in HSE06, each moved as spin–orbit coupling moves r²SCAN's. The code is our DFT code, but for the crystal, the spin–orbit shifts and the glass's ε∞, which are VASP's.", "check_against_measurements": {"summary": "This method failed its check, against 20 barriers for holes by photoemission on MoS₂ and WS₂ of one or more layers. A change of insulator was 1.31 eV off (root mean square), where 0.5 was allowed and predicting no change gives 1.28. The values were 1.0 eV off, and the worst, one each of TiO₂ and ZnO, 2.5 eV. Three changes of channel on silica were 0.95 eV off, against 0.57. Six conduction edges by internal photoemission were from 0.4 eV too low to 1.4 eV too high. These figures are from before hydrogen was tethered to the anions in the melt. The channel's gap, which the barrier for electrons subtracts, is unchecked, as are the density, the permittivity and the bonds.", "properties": {}}, "caveats": ["The barriers rest on the dipoles of the film's faces, which the potential and the assumed amount of hydrogen set, and the standard errors leave that out. The potential feels no long-range field, and nothing keeps a film unpolarised. So a stack's barriers are for the film's middle, between faces whose own can differ by 2 eV. An insulator that is grown on a sheet may meet it quite differently, and its screening of the sheet's gap isn't included.", "A stack has a gap if r²SCAN gives it over 0.3 eV at its one k-point. The others are averaged in, and the mean is unsound if they are the majority.", "By our own rule, a cell is partly crystallised if its cations' strongest Bragg peak is over half a perfect crystal's. Glassy ones have 0.15 to 0.4 of it, and some lie between.", "The hybrid's gaps of these glasses can miss those of real films by about 2 eV either way. Silica's is 9.9 eV against a measured 8.9 (Afanas'ev and Stesmans, 2000).", "The quick quench leaves defects in some films, such as molecules of water, or silicon with under four anions."], "this_stack": {"electron_barrier_ev": -0.715, "hole_barrier_ev": 4.221, "r2scan_gap_at_one_k_point_ev": 0.704}, "mean_of_all_stacks": {"electron_barrier_ev": -0.594, "hole_barrier_ev": 4.099, "percent_with_a_gap": 100.0}, "partly_crystallised": false, "strongest_bragg_peak_of_the_cations": 0.23, "closest_pair_across_without_hydrogen": {"atoms": "Se–O", "angstrom": 2.98}, "hydrogens_on_no_anion": 0, "oxygens_with_two_or_more_hydrogens": 1, "quench_ps": 14.7, "structure_from_learned_potential": {"lattice_angstrom": [[11.424, 0.0, 0.0], [-5.712, 9.894, 0.0], [0.0, 0.0, 26.688]], "sites_fractional": [["W", 0.1561, 0.6565, 0.061], ["Se", 0.8212, 0.321, 0.9997], ["Se", 0.821, 0.3236, 0.1241], ["W", 0.3221, 0.9891, 0.0616], ["Se", 0.9885, 0.6554, 0.9986], ["Se", 0.9884, 0.6549, 0.1223], ["W", 0.1549, 0.1562, 0.0616], ["Se", 0.8221, 0.8234, 0.999], ["Se", 0.8216, 0.821, 0.1235], ["W", 0.3225, 0.4893, 0.0616], ["Se", 0.9871, 0.1562, 0.0004], ["Se", 0.9881, 0.1554, 0.1244], ["W", 0.4882, 0.8226, 0.0616], ["Se", 0.1557, 0.4883, 0.0], ["Se", 0.1557, 0.4903, 0.124], ["W", 0.4872, 0.3217, 0.0609], ["Se", 0.1558, 0.9901, 0.9992], ["Se", 0.1542, 0.9886, 0.1235], ["W", 0.6542, 0.6558, 0.0608], ["Se", 0.3206, 0.3219, 0.9989], ["Se", 0.3216, 0.3223, 0.1239], ["W", 0.8207, 0.9887, 0.0621], ["Se", 0.4877, 0.6559, 0.9988], ["Se", 0.4888, 0.6561, 0.1238], ["W", 0.6543, 0.155, 0.0622], ["Se", 0.3225, 0.8234, 0.9988], ["Se", 0.3213, 0.8223, 0.1239], ["W", 0.8208, 0.4886, 0.0609], ["Se", 0.489, 0.1548, 0.9995], ["Se", 0.4876, 0.1563, 0.1241], ["W", 0.9886, 0.8222, 0.061], ["Se", 0.6544, 0.4884, 0.9988], ["Se", 0.6532, 0.4889, 0.1224], ["W", 0.9877, 0.3222, 0.0624], ["Se", 0.6551, 0.9895, 0.9995], ["Se", 0.6542, 0.9884, 0.1245], ["O", 0.2697, 0.64, 0.5575], ["O", 0.0514, 0.6517, 0.5886], ["O", 0.3869, 0.5878, 0.6376], ["O", 0.4132, 0.586, 0.3316], ["O", 0.9252, 0.2551, 0.6893], ["O", 0.9997, 0.7745, 0.2237], ["O", 0.27, 0.7451, 0.651], ["Nb", 0.8815, 0.6711, 0.5948], ["Nb", 0.1505, 0.7526, 0.8], ["O", 0.8353, 0.9323, 0.7073], ["O", 0.3711, 0.0617, 0.6971], ["O", 0.765, 0.9039, 0.5616], ["O", 0.2665, 0.9331, 0.795], ["O", 0.2644, 0.2971, 0.3089], ["Nb", 0.6621, 0.8655, 0.5075], ["O", 0.6788, 0.4371, 0.7838], ["Nb", 0.2817, 0.3534, 0.7859], ["Nb", 0.0769, 0.635, 0.6686], ["O", 0.3339, 0.5391, 0.4262], ["O", 0.0011, 0.7425, 0.6592], ["O", 0.5021, 0.7415, 0.5497], ["Nb", 0.9286, 0.8835, 0.7544], ["O", 0.4706, 0.9518, 0.5901], ["O", 0.6163, 0.8189, 0.3693], ["O", 0.7032, 0.3111, 0.8697], ["O", 0.9434, 0.3376, 0.4352], ["O", 0.9116, 0.7511, 0.538], ["O", 0.4219, 0.3471, 0.3898], ["O", 0.2391, 0.0535, 0.3695], ["Nb", 0.4337, 0.7165, 0.3865], ["Nb", 0.6192, 0.1187, 0.5632], ["Nb", 0.0, 0.2572, 0.6268], ["O", 0.8039, 0.2708, 0.7796], ["Nb", 0.5061, 0.2384, 0.4114], ["Nb", 0.401, 0.0061, 0.3398], ["Nb", 0.1306, 0.3959, 0.4239], ["O", 0.7269, 0.275, 0.5094], ["O", 0.0978, 0.0131, 0.2842], ["O", 0.9865, 0.759, 0.7977], ["Nb", 0.985, 0.5023, 0.3382], ["O", 0.4226, 0.226, 0.8939], ["Nb", 0.7741, 0.8997, 0.6398], ["Nb", 0.8256, 0.3991, 0.462], ["O", 0.5087, 0.3163, 0.4761], ["O", 0.3099, 0.2689, 0.7238], ["O", 0.803, 0.4757, 0.6153], ["Nb", 0.7514, 0.2191, 0.713], ["O", 0.153, 0.6815, 0.7375], ["O", 0.7666, 0.0901, 0.363], ["O", 0.9038, 0.506, 0.7098], ["O", 0.8008, 0.6952, 0.7396], ["O", 0.4562, 0.2031, 0.7939], ["O", 0.994, 0.3179, 0.5611], ["O", 0.9601, 0.026, 0.3582], ["O", 0.934, 0.0728, 0.6224], ["O", 0.5751, 0.8101, 0.2464], ["Nb", 0.4159, 0.773, 0.6122], ["O", 0.9279, 0.7498, 0.3312], ["O", 0.2045, 0.6939, 0.8566], ["O", 0.1695, 0.4736, 0.4934], ["O", 0.2678, 0.916, 0.2909], ["O", 0.1007, 0.9753, 0.7308], ["O", 0.6386, 0.2853, 0.6832], ["O", 0.676, 0.2451, 0.2545], ["Nb", 0.687, 0.4093, 0.2663], ["O", 0.4393, 0.0532, 0.4135], ["Nb", 0.7454, 0.1473, 0.2994], ["O", 0.0117, 0.4543, 0.8952], ["Nb", 0.6187, 0.3692, 0.6274], ["O", 0.4606, 0.771, 0.4569], ["Nb", 0.7969, 0.9489, 0.3912], ["O", 0.6344, 0.5644, 0.3585], ["Nb", 0.8048, 0.6361, 0.3843], ["O", 0.5513, 0.0154, 0.3062], ["O", 0.1836, 0.3103, 0.6376], ["O", 0.3125, 0.4892, 0.7338], ["O", 0.6585, 0.5208, 0.5622], ["Nb", 0.5514, 0.3367, 0.8443], ["O", 0.6125, 0.6758, 0.4808], ["O", 0.8912, 0.1955, 0.8619], ["O", 0.0663, 0.475, 0.6333], ["O", 0.5377, 0.2283, 0.5813], ["O", 0.8018, 0.9819, 0.4579], ["O", 0.0804, 0.1237, 0.9027], ["Nb", 0.3039, 0.0948, 0.7485], ["O", 0.1355, 0.4949, 0.3663], ["Nb", 0.1493, 0.127, 0.3413], ["O", 0.8218, 0.791, 0.4099], ["O", 0.5314, 0.4283, 0.2701], ["O", 0.7895, 0.4764, 0.3223], ["O", 0.9155, 0.9723, 0.8114], ["O", 0.1326, 0.3443, 0.8203], ["O", 0.4906, 0.1998, 0.3352], ["Nb", 0.031, 0.1484, 0.8445], ["Nb", 0.4407, 0.4382, 0.3302], ["Nb", 0.3449, 0.4339, 0.6714], ["O", 0.8014, 0.5316, 0.2195], ["O", 0.4339, 0.4223, 0.8233], ["O", 0.9507, 0.5282, 0.8142], ["Nb", 0.0755, 0.5128, 0.5572], ["O", 0.4064, 0.4668, 0.5185], ["O", 0.7468, 0.5337, 0.4548], ["O", 0.1893, 0.1626, 0.8057], ["O", 0.6209, 0.0059, 0.5105], ["Nb", 0.3712, 0.6023, 0.5007], ["O", 0.1373, 0.2496, 0.4028], ["O", 0.6539, 0.0475, 0.7151], ["O", 0.6373, 0.5048, 0.8823], ["O", 0.7935, 0.0542, 0.2549], ["Nb", 0.5917, 0.5032, 0.4996], ["Nb", 0.8685, 0.3444, 0.8453], ["Nb", 0.8448, 0.5646, 0.7644], ["O", 0.5066, 0.432, 0.653], ["O", 0.5906, 0.843, 0.6447], ["O", 0.936, 0.5608, 0.3981], ["O", 0.0692, 0.6413, 0.2958], ["O", 0.9033, 0.3242, 0.3081], ["O", 0.9631, 0.5209, 0.5067], ["O", 0.6897, 0.3081, 0.4067], ["O", 0.7828, 0.7456, 0.6309], ["Nb", 0.0693, 0.8296, 0.2835], ["O", 0.7478, 0.1612, 0.6087], ["O", 0.3573, 0.8121, 0.3644], ["H", 0.7279, 0.9571, 0.248], ["H", 0.5245, 0.8483, 0.2613], ["H", 0.8799, 0.6287, 0.2196], ["H", 0.5554, 0.734, 0.2676], ["H", 0.1413, 0.6061, 0.8727], ["H", 0.0475, 0.4079, 0.9144], ["H", 0.3382, 0.1469, 0.8853], ["H", 0.6031, 0.5662, 0.8803]]}, "structure_after_r2scan": {"lattice_angstrom": [[11.424, 0.0, 0.0], [-5.712, 9.894, 0.0], [0.0, 0.0, 26.688]], "sites_fractional": [["W", 0.1363, 0.6178, 0.0628], ["Se", 0.8023, 0.2837, 0.0011], ["Se", 0.801, 0.2847, 0.1267], ["W", 0.3018, 0.9502, 0.0631], ["Se", 0.9683, 0.6178, 0.0004], ["Se", 0.9702, 0.6174, 0.1244], ["W", 0.1348, 0.1178, 0.0637], ["Se", 0.8013, 0.7844, 0.0009], ["Se", 0.802, 0.7825, 0.1264], ["W", 0.3031, 0.4498, 0.064], ["Se", 0.9661, 0.1162, 0.0021], ["Se", 0.9681, 0.1166, 0.127], ["W", 0.4681, 0.784, 0.0636], ["Se", 0.1357, 0.448, 0.0022], ["Se", 0.1359, 0.4514, 0.1261], ["W", 0.4668, 0.2828, 0.0631], ["Se", 0.1353, 0.9517, 0.0006], ["Se", 0.1355, 0.9508, 0.1256], ["W", 0.6351, 0.6171, 0.0634], ["Se", 0.3008, 0.2835, 0.0008], ["Se", 0.3017, 0.2831, 0.1266], ["W", 0.8009, 0.9497, 0.0643], ["Se", 0.4685, 0.6171, 0.001], ["Se", 0.4692, 0.6176, 0.1262], ["W", 0.6353, 0.1176, 0.0637], ["Se", 0.3025, 0.7843, 0.0002], ["Se", 0.3013, 0.7839, 0.126], ["W", 0.8012, 0.4502, 0.0632], ["Se", 0.4689, 0.1169, 0.0007], ["Se", 0.4677, 0.1169, 0.126], ["W", 0.9685, 0.7845, 0.0632], ["Se", 0.6341, 0.4496, 0.0007], ["Se", 0.6325, 0.4485, 0.1254], ["W", 0.9672, 0.2829, 0.0645], ["Se", 0.6356, 0.9509, 0.0012], ["Se", 0.6342, 0.9508, 0.1264], ["O", 0.2776, 0.6489, 0.5579], ["O", 0.0734, 0.6744, 0.5889], ["O", 0.4042, 0.5958, 0.636], ["O", 0.412, 0.5887, 0.3297], ["O", 0.9339, 0.2639, 0.6872], ["O", 0.9928, 0.7772, 0.2236], ["O", 0.2871, 0.7501, 0.6533], ["Nb", 0.9094, 0.6946, 0.5962], ["Nb", 0.1557, 0.7655, 0.8011], ["O", 0.8488, 0.9547, 0.706], ["O", 0.387, 0.088, 0.6995], ["O", 0.7707, 0.9072, 0.5605], ["O", 0.2693, 0.9476, 0.7945], ["O", 0.2628, 0.2998, 0.3076], ["Nb", 0.6695, 0.8696, 0.5061], ["O", 0.6897, 0.4585, 0.782], ["Nb", 0.2891, 0.3758, 0.7861], ["Nb", 0.0921, 0.6489, 0.6705], ["O", 0.3363, 0.544, 0.4247], ["O", 0.031, 0.768, 0.661], ["O", 0.5078, 0.7502, 0.5484], ["Nb", 0.9404, 0.9044, 0.755], ["O", 0.4847, 0.9575, 0.5919], ["O", 0.6187, 0.8199, 0.3662], ["O", 0.7168, 0.3364, 0.868], ["O", 0.9455, 0.3469, 0.4357], ["O", 0.9147, 0.7589, 0.5375], ["O", 0.4209, 0.3479, 0.3875], ["O", 0.2421, 0.0579, 0.3693], ["Nb", 0.4365, 0.7189, 0.3846], ["Nb", 0.6283, 0.1209, 0.5638], ["Nb", 0.0032, 0.2648, 0.6239], ["O", 0.8261, 0.299, 0.7799], ["Nb", 0.5029, 0.2358, 0.4095], ["Nb", 0.3986, 0.0037, 0.3392], ["Nb", 0.1325, 0.4048, 0.4222], ["O", 0.7278, 0.2779, 0.509], ["O", 0.0999, 0.0167, 0.2843], ["O", 0.9933, 0.7781, 0.7961], ["Nb", 0.9794, 0.5033, 0.3368], ["O", 0.442, 0.2585, 0.8956], ["Nb", 0.79, 0.9138, 0.6394], ["Nb", 0.826, 0.4051, 0.4626], ["O", 0.4991, 0.3148, 0.4737], ["O", 0.3164, 0.287, 0.724], ["O", 0.8111, 0.5019, 0.6107], ["Nb", 0.7673, 0.2393, 0.7149], ["O", 0.1666, 0.6958, 0.7387], ["O", 0.7652, 0.0927, 0.3624], ["O", 0.917, 0.5252, 0.7079], ["O", 0.8135, 0.7155, 0.7365], ["O", 0.466, 0.2277, 0.7951], ["O", 0.0052, 0.3319, 0.5581], ["O", 0.9619, 0.0276, 0.3582], ["O", 0.9499, 0.083, 0.6185], ["O", 0.575, 0.8148, 0.2447], ["Nb", 0.4296, 0.7758, 0.6137], ["O", 0.9236, 0.7506, 0.3308], ["O", 0.214, 0.7141, 0.8575], ["O", 0.1721, 0.4984, 0.4902], ["O", 0.2631, 0.9144, 0.2919], ["O", 0.1107, 0.9983, 0.7315], ["O", 0.6637, 0.3071, 0.6797], ["O", 0.6758, 0.2453, 0.2532], ["Nb", 0.6876, 0.411, 0.2634], ["O", 0.4399, 0.0509, 0.4122], ["Nb", 0.7411, 0.1464, 0.2973], ["O", 0.0255, 0.4847, 0.8956], ["Nb", 0.6254, 0.3799, 0.6245], ["O", 0.4659, 0.7783, 0.4548], ["Nb", 0.7973, 0.9542, 0.3893], ["O", 0.6303, 0.5665, 0.3595], ["Nb", 0.8007, 0.6376, 0.3844], ["O", 0.5504, 0.0162, 0.3051], ["O", 0.188, 0.3229, 0.6361], ["O", 0.3179, 0.5048, 0.731], ["O", 0.6312, 0.5016, 0.5601], ["Nb", 0.566, 0.3636, 0.8454], ["O", 0.6129, 0.6789, 0.4802], ["O", 0.9034, 0.2213, 0.8639], ["O", 0.0699, 0.4863, 0.6309], ["O", 0.5464, 0.2287, 0.5828], ["O", 0.8054, 0.9883, 0.456], ["O", 0.0951, 0.1488, 0.9023], ["Nb", 0.3158, 0.1143, 0.7514], ["O", 0.1337, 0.4991, 0.3646], ["Nb", 0.1508, 0.1297, 0.3405], ["O", 0.8192, 0.7925, 0.4099], ["O", 0.5331, 0.4311, 0.2705], ["O", 0.7832, 0.4764, 0.3214], ["O", 0.9271, 0.9931, 0.8116], ["O", 0.1404, 0.3675, 0.82], ["O", 0.4915, 0.1991, 0.3348], ["Nb", 0.0404, 0.1702, 0.8453], ["Nb", 0.4382, 0.4398, 0.3284], ["Nb", 0.3492, 0.4377, 0.6715], ["O", 0.8061, 0.5348, 0.2194], ["O", 0.443, 0.444, 0.8223], ["O", 0.9658, 0.5552, 0.8129], ["Nb", 0.0823, 0.5257, 0.556], ["O", 0.3978, 0.4715, 0.5155], ["O", 0.7439, 0.5352, 0.4549], ["O", 0.1984, 0.1865, 0.8055], ["O", 0.6252, 0.0088, 0.51], ["Nb", 0.374, 0.6142, 0.4994], ["O", 0.1363, 0.2572, 0.4015], ["O", 0.663, 0.0688, 0.7189], ["O", 0.654, 0.5372, 0.8778], ["O", 0.7912, 0.0512, 0.2555], ["Nb", 0.5817, 0.4992, 0.497], ["Nb", 0.8854, 0.3708, 0.8469], ["Nb", 0.8549, 0.5853, 0.7627], ["O", 0.5093, 0.43, 0.6539], ["O", 0.606, 0.8532, 0.6457], ["O", 0.9334, 0.5628, 0.3974], ["O", 0.0643, 0.6417, 0.2945], ["O", 0.8979, 0.325, 0.3083], ["O", 0.9583, 0.5282, 0.509], ["O", 0.6873, 0.3116, 0.4076], ["O", 0.8058, 0.7632, 0.6321], ["Nb", 0.0634, 0.8289, 0.2829], ["O", 0.7669, 0.1677, 0.6058], ["O", 0.3562, 0.8118, 0.3635], ["H", 0.7173, 0.9545, 0.2495], ["H", 0.5081, 0.8426, 0.2486], ["H", 0.8806, 0.6339, 0.2177], ["H", 0.5517, 0.7461, 0.2702], ["H", 0.1495, 0.6281, 0.8752], ["H", 0.0616, 0.446, 0.9191], ["H", 0.3523, 0.181, 0.8936], ["H", 0.6237, 0.6017, 0.8748]]}, "definitions": "The barrier for holes is the channel's valence edge less the insulator's, and that for electrons is the insulator's conduction edge less the channel's. By our own rule, the glass's valence edge passes over one filled level for every 20 anions, which in oxides usually puts it 0.2 to 0.7 eV under the highest, and with nitrogen can put it further. Its conduction edge passes over up to as many empty levels that are spread over fewer than ten atoms.", "run_times": ["r²SCAN and HSE06 on the channel in our DFT code, 2 runs (3 to 12 atoms): 24 to 45 s each on 16 vCPUs (AMD EPYC, Intel Xeon).", "melt, quench and vibrations of the glass with PET-MAD, 6 runs (98 atoms): 1,696 to 1,790 s each on 4 vCPUs (Intel Xeon).", "r²SCAN relaxation of the glass in our DFT code, 6 runs (98 atoms): 217 to 749 s each on 16 vCPUs (AMD EPYC, Intel Xeon).", "levels of the glass in our DFT code, once with HSE06 and twice with dielectric-dependent PBE0, 6 runs (98 atoms): 242 to 459 s each on 16 vCPUs (AMD EPYC).", "melt and quench of the film with PET-MAD, 16 runs (131 atoms): 1,383 to 2,954 s each on 4 vCPUs (AMD EPYC, Intel Xeon).", "relaxation of the sheet on the film with PET-MAD and D3, 16 runs (167 atoms): 386 to 960 s each on 4 vCPUs (AMD EPYC, Intel Xeon).", "r²SCAN+rVV10 relaxation of the stack in our DFT code, 16 runs (167 atoms): 91 to 175 s each on 16 vCPUs (AMD EPYC, Intel Xeon)."]}